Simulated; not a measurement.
{"formula": "CaSn5Se6", "space_group": "C2/m", "property": "Seebeck coefficient against doping and temperature", "of": {"carriers": "holes"}, "method": {"name": "Boltzmann equation at a constant relaxation time, on HSE06's bands with spin–orbit coupling, as our own script fitted them to its levels and r²SCAN's", "program": "The DFT code and BoltzTraP2 26.3.1", "known_error": "In our tests on 16 doped crystals with gaps under 1 eV in r²SCAN, it missed 66 measured coefficients by 20 μV/K in the median, and nine in ten by under 70."}, "notes": ["BoltzTraP2 interpolated the bands from 365 k-points that symmetry leaves distinct, and misses further points near the edges by about 2 meV.", "The undoped values hang on the gap, and the coefficient above all on the assumption that electrons and holes have the same relaxation time. At 300 K they hold only for a perfect crystal, since a real one's defects can outnumber so few carriers.", "Each mass is that of one parabolic band with as many holes and the same conductivity or Seebeck coefficient. Those are of the holes alone, and count the undoped crystal's own among them.", "The values without an axis are for grains of all orientations side by side. In so low a symmetry the axes are the conductivity's principal ones, which are found anew at each doping and temperature.", "While one sign of carrier conducts, the coefficient depends on how the relaxation time changes with energy, and not on its length. The second set of values has scattering in proportion to the density of states, which in doped crystals missed measurements by more, nearly always falling short, and sometimes had the wrong sign.", "Doping only moves the Fermi level in the static crystal's bands, which is crude at 10²¹ per cm³. Phonon drag and polarons are left out, and whether the crystal can be so doped or so heated isn't calculated."], "caution": "The crystal's structure or ground state is in some doubt; see the notes after the results.", "structure": {"cell": {"a": 7.338, "b": 12.709, "c": 7.345, "beta": 109.46}, "sites": [["Ca", "2a", 0, 0, 0], ["Sn", "2d", 0, 0.5, 0.5], ["Sn", "4g", 0, 0.3305, 0], ["Sn", "4h", 0, 0.1631, 0.5], ["Se", "4i", 0.2458, 0, 0.7501], ["Se", "8j", 0.2461, 0.1648, 0.2457]], "relaxed_in": "r²SCAN+rVV10", "starting_structure": "a calculated one from the Alexandria database"}, "values": {"net_doping_per_cm3": [1e+18, 1e+19, 1e+20, 1e+21], "seebeck_coefficient_microvolt_per_K": {"300 K": [290, 158, 88, 31], "600 K": [358, 295, 159, 60], "900 K": [66, 297, 213, 83]}, "seebeck_coefficient_with_scattering_by_density_of_states_microvolt_per_K": {"300 K": [209, 39, 21, -2], "600 K": [250, 137, 40, 4], "900 K": [59, 163, 76, 14]}, "seebeck_coefficient_by_axis_microvolt_per_K": {"best conducting": {"300 K": [283, 154, 92, 28], "600 K": [375, 295, 162, 55], "900 K": [107, 310, 212, 78]}, "second": {"300 K": [283, 154, 90, 28], "600 K": [355, 294, 160, 54], "900 K": [65, 295, 211, 77]}, "third": {"300 K": [319, 171, 79, 40], "600 K": [330, 296, 154, 75], "900 K": [1, 277, 217, 100]}}, "conductivity_over_relaxation_time_1e18_per_ohm_m_s": {"300 K": [0.17, 1.5, 12, 75], "600 K": [0.17, 1.3, 11, 72], "900 K": [0.73, 1.3, 9.7, 67]}, "conductivity_over_relaxation_time_by_axis_1e18_per_ohm_m_s": {"best conducting": {"300 K": [0.24, 2.0, 15, 95], "600 K": [0.22, 1.7, 14, 93], "900 K": [0.9, 1.7, 13, 86]}, "second": {"300 K": [0.18, 1.5, 12, 75], "600 K": [0.17, 1.3, 11, 71], "900 K": [0.74, 1.3, 9.7, 65]}, "third": {"300 K": [0.099, 1.0, 8.1, 54], "600 K": [0.11, 0.86, 7.2, 53], "900 K": [0.56, 0.89, 6.5, 50]}}, "undoped_seebeck_coefficient_microvolt_per_K": {"300 K": 19, "600 K": 15, "900 K": 10}, "undoped_seebeck_coefficient_with_scattering_by_density_of_states_microvolt_per_K": {"300 K": 73, "600 K": 68, "900 K": 28}, "undoped_seebeck_coefficient_by_axis_microvolt_per_K": {"best conducting": {"300 K": 75, "600 K": 58, "900 K": 52}, "second": {"300 K": 73, "600 K": 29, "900 K": 10}, "third": {"300 K": -159, "600 K": -70, "900 K": -55}}, "undoped_conductivity_over_relaxation_time_1e18_per_ohm_m_s": {"300 K": 0.00089, "600 K": 0.099, "900 K": 0.72}, "undoped_conductivity_over_relaxation_time_by_axis_1e18_per_ohm_m_s": {"best conducting": {"300 K": 0.0011, "600 K": 0.12, "900 K": 0.87}, "second": {"300 K": 0.0009, "600 K": 0.099, "900 K": 0.73}, "third": {"300 K": 0.00063, "600 K": 0.076, "900 K": 0.57}}, "undoped_carriers_of_each_sign_per_cm3": {"300 K": 2600000000000000.0, "600 K": 3.8e+17, "900 K": 3.4e+18}, "fermi_level_below_the_valence_band_top_eV": {"300 K": [-0.01, 0.07, 0.2, 0.46], "600 K": [-0.11, 0.01, 0.17, 0.45], "900 K": [-0.16, -0.07, 0.12, 0.43]}, "conductivity_mass_in_electron_masses": {"300 K": [0.16, 0.18, 0.24, 0.38], "600 K": [0.21, 0.22, 0.26, 0.39], "900 K": [0.26, 0.26, 0.29, 0.42]}, "seebeck_mass_in_electron_masses": {"300 K": [0.2, 0.3, 0.67, 1.0], "600 K": [0.44, 0.49, 0.72, 1.0], "900 K": [0.65, 0.66, 0.78, 0.97]}, "highest_power_factor_over_relaxation_time_1e10_W_per_m_K2_s": {"300 K": 9.7, "600 K": 31, "900 K": 55}, "doping_at_that_power_factor_per_cm3": {"300 K": 2e+20, "600 K": 3e+20, "900 K": 4e+20}, "seebeck_coefficient_at_that_power_factor_microvolt_per_K": {"300 K": 68, "600 K": 109, "900 K": 132}, "with_a_coefficient_of_at_least_100_microvolt_per_K": {"highest_power_factor_over_relaxation_time_1e10_W_per_m_K2_s": {"300 K": 8.8}, "doping_at_that_power_factor_per_cm3": {"300 K": 7e+19}, "seebeck_coefficient_at_that_power_factor_microvolt_per_K": {"300 K": 100}}, "gap_of_these_bands_eV": 0.35}, "ground_state": {"method": "r²SCAN+rVV10", "program": "dft", "energy_above_hull_meV_per_atom": 54, "magnetic_order": "none"}, "notes_on_the_results": {"notes": ["The bands are r²SCAN's, corrected by a fit to HSE06's own levels at 38 k-points. Near the edges the fit misses a point that is left out of it by about 3 meV, on average.", "The bands have a gap of 0.35 eV, against a gap of 0.22 eV in r²SCAN with spin–orbit coupling. HSE06 was made self-consistent on a thin k-mesh, which can widen a narrow gap by about 0.05 eV.", "Within 0.3 eV of their top, the valence bands have maxima at the zone-boundary point k = (0, 1, 0) (one valley), at a point near k = (0.47, 0.7, −0.43) (4 valleys, 0.11 eV lower) and at Γ (one valley, 0.25 eV lower). Here k is in the reciprocal axes of the conventional cell. Valleys with a barrier of under 15 meV between them count as one.", "The undoped crystal's own electrons and holes change the coefficient by 10 μV/K or more up to 10¹⁸ per cm³ at 600 K and up to 10¹⁹ at 900 K, and the second set's often at heavier doping and lower temperature too. Those values hang on the gap, and on giving electrons and holes the same relaxation time.", "The highest power factor is sought among the dopings of 10¹⁷ to 10²¹ per cm³ that give the coefficient the carriers' own sign, and leave the Fermi level within 0.5 eV of the gap. At 300 K its coefficient is under 100 μV/K in size, so the carriers' own conduction of heat would leave a poor thermoelectric.", "The remaining notes are on the crystal's structure and ground state.", "In r²SCAN+rVV10, a gap as narrow as this crystal's is often half the real one, or less."]}, "run_times": {"this_property": ["r²SCAN single point, 2 runs (12 atoms): 6 s (3×3×3 k-mesh) and 14 s (5×5×5 k-mesh) on 4 vCPUs (AMD EPYC).", "r²SCAN single point with band energies (12 atoms, 84 k-points, bands at 130 k-points): 18 s on 16 vCPUs (AMD EPYC).", "r²SCAN single point with band energies (12 atoms, 84 k-points, bands at 25 k-points): 16 s on 4 vCPUs (AMD EPYC).", "r²SCAN+SOC single point with band energies, 9 runs (12 atoms, 63 k-points): from 10 s (bands at 8 k-points) to 2.7 min (bands at 72 k-points) on 16 vCPUs, summing to 8.5 min.", "Gaussian-process model of a hybrid's correction to the bands, 3 runs: 1 s each on 4 vCPUs (AMD EPYC), summing to 3 s.", "HSE06+SOC single point with band energies, 4 runs (12 atoms, 18 k-points, light settings): from 1.8 min (bands at 6 k-points) to 2.7 min (bands at 9 k-points) on 32 vCPUs (Intel Xeon), summing to 9.2 min.", "BoltzTraP2, band interpolation and Boltzmann transport (12 atoms, 7 bands, 365 irreducible k-points): 12 s on 4 vCPUs (AMD EPYC).", "BoltzTraP2, band interpolation and search for valleys (12 atoms, 7 bands, 365 irreducible k-points): 9 s on 4 vCPUs (AMD EPYC).", "Together these used 7.3 vCPU-hours."]}}